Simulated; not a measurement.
{"formula": "SnGeO4", "space_group": "Cmmm", "property": "point defect", "of": {"defect": "O vacancy", "site": ["O", "4i", 0, 0.3166, 0]}, "method": {"name": "DD-RSH-CAM supercell at one k-point, with the atoms held where r²SCAN left them after a search in PBEsol, and corrected for its size", "program": "VASP 6.6.1, with our DFT code for the band gap and the permittivities, and pydefect 0.10.1 for the correction", "known_error": "Seven anion vacancies' levels were 0.2 eV from measured ones on average."}, "notes": ["VASP then ran DD-RSH-CAM on four of the defect's structures and on the perfect cell, with the atoms held. Those are the states that were stable in r²SCAN or might become so, and the hybrid hasn't tested any other charge. The valence-band top is the perfect cell's highest level, moved by r²SCAN's step from its k-point to the true top, and the gap of 4.3 eV is DD-RSH-CAM's by our DFT code. These values leave out spin–orbit coupling, which hardly changes the ground state's gap. DD-RSH-CAM's share of exact exchange falls from 100% at short range to 24% at long range, which is the inverse of the crystal's electronic permittivity, and is half way between at 0.3 Å.", "In our tests on nine oxides of Zn, Cd or main-group metals, DD-RSH-CAM's gap was always wider than the measured one, by 0.7 eV on average. So this gap may be too wide, and levels may lie nearer one edge or both than is given.", "The remaining notes are on the crystal's structure and ground state.", "The gap of an oxide of Zn, Cd, In or tetravalent Sn in r²SCAN is often half the real one."], "caution": "Some of these results are doubtful; see the notes after them.", "values": {"host_band_gap_eV": 4.27, "stable_charges": [2, 0], "further_charges_may_be_stable": true, "transition_levels": [{"charges": "+2/0", "above_valence_band_eV": 3.84, "below_conduction_band_eV": 0.43}]}, "structure": {"cell": {"a": 6.428, "b": 6.545, "c": 3.043}, "sites": [["Sn", "2a", 0, 0, 0], ["Ge", "2c", 0.5, 0, 0.5], ["O", "4h", 0.2084, 0, 0.5], ["O", "4i", 0, 0.3166, 0]], "relaxed_in": "r²SCAN", "starting_structure": "a calculated one from the Open Quantum Materials Database"}, "ground_state": {"method": "r²SCAN", "program": "our DFT code", "energy_above_hull_meV_per_atom": 51, "magnetic_order": "none"}, "notes_on_the_results": {"notes": ["Charges from +2 to 0 were calculated, in a supercell of 78 atoms whose images lie 9.7 Å apart. There, at one mean-value k-point, away from Γ, VASP relaxed eight defect structures with PBEsol, and then, with r²SCAN, the best at each charge that the defect held. A relaxation stops, often at its first step in the second functional, once it is predicted to gain under 4 meV more in the first or 8 meV in the second, and that gain is counted. One that runs out of steps may have up to 50 meV left. The size correction (after Kumagai and Oba) uses a static permittivity of 11.7 to 13.8 by axis. Of two sites it is on the one that is lowest at a charge of +2, by 0.95 eV in PBEsol. Its other charges were started only there, and on another site its levels may differ.", "As the Fermi level rises through the gap, the defect's charge goes from +2 to 0. (+2/0) lies 3.84 eV above the valence-band top and 0.43 eV below the conduction-band bottom. It takes more than one electron at once (negative U), and there the charge +1 lies 0.19 eV higher. No negative state was found to be stable in the gap.", "Counting from the valence-band top, the study from r²SCAN's energies, in HSE06's gap of 3.0 eV, has (+2/+1) at 2.60 eV; (+1/0) unsettled at 2.71 eV. That puts (+2/+1) 0.37 eV below HSE06's conduction-band bottom. That study's energy at a charge of +1 isn't plain r²SCAN's, whose self-interaction tends to spread a carrier. The trapped electron's energy is taken from its orbital, as calculated in the same structure without that carrier. Not all of that study's levels are settled.", "At a charge of +2, its 2 nearest Ge (at first 1.94 Å away) move about 0.3 Å outwards, and its nearest Sn (at first 2.07 Å away) moves about 0.25 Å outwards. At a charge of 0, its 2 nearest Ge (at first 1.94 Å away) move about 0.15 Å outwards, and its nearest Sn (at first 2.07 Å away) moves about 0.7 Å inwards.", "With self-interaction taken out, the study in r²SCAN traps an electron 0.37 eV from the conduction-band bottom, at a charge of +1. Methods can differ by half an eV or more on such a carrier, even on one structure.", "No run was made at a negative charge, since the search stops where PBEsol shows no level of the defect's own for more electrons, so such a state isn't ruled out."]}, "run_times": {"this_property": ["Our DFT code, r²SCAN DFPT permittivity and Born charges with their ground state (6 atoms, 216 k-points, further k-points of its own for the field's response): 43 s on 4 vCPUs (Intel Xeon 6975P-C).", "Our DFT code, RPA@r²SCAN dielectric matrix at one q-point with its ground state (6 atoms, 8 k-points, 575 empty bands, 150 eV screening cutoff): 9 s on 4 vCPUs (Intel Xeon).", "Our DFT code, DD-RSH-CAM single point (6 atoms, 128 k-points): 10 s on 16 vCPUs (AMD EPYC).", "Our DFT code, r²SCAN single point (6 atoms, 128 k-points): 4 s on 4 vCPUs (Intel Xeon 6975P-C).", "Our DFT code, HSE06 single point (6 atoms, 128 k-points): 8 s on 16 vCPUs (Intel Xeon).", "Our DFT code, r²SCAN single point with band energies (6 atoms, 432 k-points, bands at 4 k-points): 6 s on 4 vCPUs (Intel Xeon 6975P-C).", "Our DFT code, r²SCAN DFPT Γ-point phonons, permittivity and Born charges with their ground state (6 atoms, 216 k-points, further k-points of its own for the field's response): 48 s on 4 vCPUs (Intel Xeon 6975P-C).", "pydefect, finite-size charge corrections, 16 runs: 2 to 4 s each on 4 vCPUs, summing to 43 s.", "Its runs, timed or not, include those on the perfect crystal, and the semilocal search for the defect's structures."]}}